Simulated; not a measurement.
{"material": "amorphous SiO₂/largely crystalline HfO₂ with an oxide layer of 50% Ag and 50% Ba", "family": "dipole layers between amorphous silica and largely crystalline hafnia", "design": {"dopant": "Ag", "codopant": "Ba", "share": 50}, "added_cations_1e14_per_cm2": {"Ag": 3.63, "Ba": 3.63}, "method": "Learned potentials made this structure. NEP89 quenched the two films, and PET-MAD relaxed them, and then, with every mass set to 25 u, melted the middle of the stack at 5000 K, held it at 3200 K for 4.5 ps, cooled it to 1400 K in 9 ps and then to 100 K, and relaxed it. r²SCAN at 500 eV (PAW, Γ point, dipole correction) then relaxed it for up to 12 steps, towards 0.12 eV/Å. Atoms tagged 0 stayed where the potentials put them, and those tagged 2 moved as one body. The undoped stacks' and crystalline oxides' values were calculated beforehand in the DFT code, with the same PAW files. A threshold shift is the vacuum step of a blank, which is the same stack with a layer of HfO₂, less this stack's.", "check_against_measurements": "This method missed its check: for six elements, differences between mean shifts were 0.32 V off, where 0.25 was allowed and predicting no change gives 0.44. That supports a large change's direction, and not its size. The other quantities are unchecked. No measured shift was compared for Ag. No measured shift was compared for Ba.", "limits": "There is no silicon channel, gate metal or fixed charge, and the layer was put at the interface by hand. The potentials have no explicit long-range electrostatics. PET-MAD's energies favour large dipoles more than r²SCAN's do, so it probably exaggerates differences between layers. The slab's free faces can set its gap. The melt's height is fixed by an assumed volume for each oxide, which the added thickness mostly repeats.", "note": "This is one small glass. Its step scatters from glass to glass by 0.6 to 1.2 V, depending on the layer, so only the mean of many is a prediction. A state's shares are as the DFT code divides it among the atoms, and another division would give other shares.", "zero_of_the_shifts": "The blank only adds HfO₂ to HfO₂, which should shift nothing, yet its vacuum step lies 0.26 ± 0.05 V from that of the stack with no layer, for an unknown cause. So the zero of these shifts is unsure by about that much, and those from the blank were mostly more negative than the measured ones.", "threshold_shift_of_all_cells_V": {"mean": -1.157, "standard_error": 0.089, "cells": 121, "mean_from_the_stack_with_no_layer": -0.899}, "r2SCAN": {"vacuum_step_hafnia_less_silica_eV": -1.673, "slab_gap_eV": 2.57, "highest_filled_state_shares": {"O": 0.46, "Si": 0.02, "Hf": 0.01, "Ba": 0.0, "Ag": 0.5}, "lowest_empty_state_shares": {"O": 0.39, "Si": 0.0, "Hf": 0.61, "Ba": 0.0, "Ag": 0.0}, "threshold_shift_V": -0.118, "largest_force_left_eV_per_angstrom": 0.081, "dopants": {"Ag": {"effective_coordination_number": 3.1, "oxygen_bond_angstrom": 2.272, "share_of_its_oxygens_on_Si": 0.83, "share_of_its_oxygens_on_Hf": 0.25}, "Ba": {"effective_coordination_number": 5.33, "oxygen_bond_angstrom": 2.729, "share_of_its_oxygens_on_Si": 0.68, "share_of_its_oxygens_on_Hf": 0.42}}, "Si_O_Si_bridges": 41, "oxygens_on_one_Si": 14, "O_O_bonds": 0}, "structure_from_the_learned_potentials": {"cell_angstrom": [10.5, 10.5, 29.0], "elements": "O O Si O Si O Si O O O O Si O Si O O Si O O O O O O Si O O O O Si O O O Si Si Si O O Si O O Si O Si O O Si Si O O Si O Si Si O Si Si O O O O O O O O O O O Si O O Si Si Hf O O Hf O Hf Hf O O O O O O Hf O Hf O O O O O Hf Hf O Hf Hf O O Hf Hf O O Hf Hf Hf O O Hf O Hf O O O O O O Hf Hf O O O Hf O Hf O O O O O O O O O O O O Hf O O O Hf Hf Ba O Ag O Ag O Ba Ba Ag Ag O O O Ba", "tags": "11100011000100101010111111001111011110100100110001010000101110011011010122222211221222221121222212211121121121211122221212121121112111112112112111111111111111", "positions_angstrom": [[7.831, 2.88, 10.452], [3.363, 5.618, 9.959], [2.218, 6.454, 10.772], [10.055, 2.446, 8.983], [4.059, 4.326, 6.033], [10.076, 6.903, 7.825], [4.021, 7.726, 12.726], [4.198, 0.54, 16.332], [9.13, 8.247, 5.946], [6.52, 6.773, 7.788], [8.006, 0.011, 5.878], [5.295, 9.691, 10.813], [5.602, 4.932, 5.967], [1.937, 6.441, 5.725], [1.283, 7.296, 9.744], [5.473, 0.71, 6.616], [6.001, 5.297, 12.015], [7.048, 4.171, 8.02], [7.347, 6.273, 12.07], [9.766, 10.467, 7.731], [9.126, 0.655, 10.344], [5.543, 8.363, 9.848], [4.164, 0.2, 10.149], [3.35, 1.424, 9.503], [3.976, 2.947, 9.674], [9.768, 6.913, 11.83], [3.003, 5.303, 5.187], [2.064, 6.485, 7.351], [8.988, 9.201, 16.034], [5.959, 4.003, 12.95], [1.853, 1.483, 10.141], [4.846, 6.328, 12.491], [3.913, 1.186, 6.46], [8.486, 6.507, 10.92], [7.375, 4.22, 9.645], [6.559, 0.073, 11.194], [2.784, 7.637, 11.694], [9.46, 9.825, 6.241], [6.066, 4.829, 10.416], [7.665, 1.368, 8.073], [1.809, 9.397, 5.983], [8.63, 5.234, 9.936], [6.841, 5.403, 6.965], [6.835, 9.361, 7.992], [8.041, 7.739, 9.907], [0.798, 2.713, 9.97], [6.793, 7.977, 8.847], [0.389, 10.054, 5.458], [3.007, 0.001, 5.75], [2.663, 1.157, 16.331], [3.948, 2.685, 5.741], [3.179, 4.269, 9.077], [1.074, 7.456, 8.186], [0.328, 6.162, 5.42], [9.141, 1.09, 8.748], [9.542, 6.713, 6.298], [0.884, 6.729, 14.036], [3.537, 4.511, 7.514], [8.642, 1.598, 12.789], [2.349, 2.361, 15.386], [1.59, 3.938, 9.288], [3.166, 1.264, 7.905], [1.465, 8.93, 7.546], [1.373, 5.44, 11.706], [4.854, 9.038, 12.245], [2.218, 7.992, 5.221], [7.731, 10.206, 16.451], [8.985, 2.045, 11.309], [8.254, 5.712, 6.185], [10.454, 2.814, 11.357], [6.946, 0.243, 7.122], [0.244, 5.889, 12.823], [9.722, 8.844, 23.375], [2.718, 2.347, 21.806], [7.967, 4.751, 23.802], [7.971, 0.936, 22.287], [9.716, 2.349, 21.804], [4.469, 0.936, 22.29], [4.403, 5.237, 18.256], [7.966, 1.236, 20.166], [2.718, 7.594, 21.79], [0.97, 9.988, 23.807], [9.7, 1.059, 18.239], [7.973, 9.993, 23.808], [9.72, 5.067, 21.987], [6.221, 8.845, 23.379], [6.219, 10.321, 21.998], [0.972, 6.182, 22.27], [4.388, 5.46, 16.307], [6.014, 3.944, 18.03], [4.467, 9.992, 23.813], [1.024, 1.171, 20.085], [9.725, 7.595, 21.787], [2.72, 3.6, 23.388], [6.219, 3.603, 23.383], [7.968, 2.307, 23.759], [2.723, 2.687, 19.723], [9.718, 3.601, 23.386], [9.721, 10.321, 21.991], [6.428, 6.437, 18.053], [4.525, 0.184, 18.317], [8.012, 4.893, 17.894], [4.471, 2.305, 23.763], [4.445, 3.798, 19.966], [6.401, 7.612, 19.658], [0.97, 0.936, 22.286], [9.741, 2.544, 19.659], [0.897, 6.402, 20.141], [0.97, 7.546, 23.746], [9.64, 7.652, 19.549], [0.97, 4.745, 23.804], [0.94, 5.084, 18.521], [2.678, 4.047, 18.158], [2.994, 9.403, 18.694], [6.22, 5.068, 21.982], [7.973, 7.552, 23.741], [6.215, 2.347, 21.803], [2.722, 5.065, 21.99], [2.54, 7.739, 19.676], [7.971, 6.185, 22.268], [2.499, 6.541, 18.128], [4.471, 4.749, 23.804], [8.01, 6.433, 20.17], [2.72, 8.843, 23.378], [9.981, 3.758, 17.967], [7.909, 0.02, 18.423], [0.966, 2.302, 23.76], [4.464, 6.744, 19.958], [9.701, 6.275, 18.087], [6.289, 1.299, 18.204], [6.222, 7.598, 21.789], [1.536, 10.475, 16.422], [0.958, 3.737, 20.045], [8.22, 7.864, 15.55], [9.836, 9.874, 14.85], [8.01, 3.703, 19.61], [4.474, 7.552, 23.741], [8.051, 8.928, 19.666], [6.212, 2.708, 19.683], [2.72, 10.32, 21.994], [7.938, 4.188, 16.112], [4.416, 1.209, 20.086], [4.47, 6.184, 22.269], [0.933, 10.4, 18.381], [10.09, 2.521, 14.855], [3.67, 7.945, 14.261], [8.844, 5.915, 14.914], [5.813, 9.172, 18.464], [2.536, 5.948, 15.249], [0.766, 8.882, 19.706], [5.662, 7.916, 15.882], [5.514, 3.28, 15.395], [1.476, 8.81, 14.752], [6.035, 2.013, 12.047], [9.91, 4.653, 13.409], [2.624, 1.431, 18.047], [9.749, 9.084, 17.578], [8.498, 9.493, 12.586]]}, "structure_after_r2SCAN": {"cell_angstrom": [10.5, 10.5, 29.0], "elements": "O O Si O Si O Si O O O O Si O Si O O Si O O O O O O Si O O O O Si O O O Si Si Si O O Si O O Si O Si O O Si Si O O Si O Si Si O Si Si O O O O O O O O O O O Si O O Si Si Hf O O Hf O Hf Hf O O O O O O Hf O Hf O O O O O Hf Hf O Hf Hf O O Hf Hf O O Hf Hf Hf O O Hf O Hf O O O O O O Hf Hf O O O Hf O Hf O O O O O O O O O O O O Hf O O O Hf Hf Ba O Ag O Ag O Ba Ba Ag Ag O O O Ba", "tags": "11100011000100101010111111001111011110100100110001010000101110011011010122222211221222221121222212211121121121211122221212121121112111112112112111111111111111", "positions_angstrom": [[7.801, 2.913, 10.421], [3.338, 5.616, 9.964], [2.202, 6.478, 10.762], [10.055, 2.446, 8.983], [4.059, 4.326, 6.033], [10.076, 6.903, 7.825], [3.987, 7.8, 12.665], [3.911, 0.76, 16.152], [9.13, 8.247, 5.946], [6.52, 6.773, 7.788], [8.006, 0.011, 5.878], [5.293, 9.706, 10.77], [5.602, 4.932, 5.967], [1.937, 6.441, 5.725], [1.245, 7.291, 9.739], [5.473, 0.71, 6.616], [5.967, 5.374, 11.959], [7.048, 4.171, 8.02], [7.316, 6.341, 12.013], [9.766, 10.467, 7.731], [9.11, 0.674, 10.34], [5.534, 8.356, 9.835], [4.12, 0.176, 10.135], [3.331, 1.422, 9.503], [3.964, 2.943, 9.678], [9.748, 7.005, 11.744], [3.003, 5.303, 5.187], [2.064, 6.485, 7.351], [8.733, 9.443, 15.847], [5.925, 4.062, 12.866], [1.84, 1.484, 10.151], [4.818, 6.389, 12.497], [3.913, 1.186, 6.46], [8.473, 6.547, 10.873], [7.358, 4.256, 9.632], [6.548, 0.119, 11.088], [2.811, 7.717, 11.575], [9.46, 9.825, 6.241], [6.043, 4.901, 10.364], [7.665, 1.368, 8.073], [1.809, 9.397, 5.983], [8.615, 5.262, 9.914], [6.841, 5.403, 6.965], [6.835, 9.361, 7.992], [8.055, 7.777, 9.865], [0.786, 2.712, 9.984], [6.793, 7.977, 8.847], [0.389, 10.054, 5.458], [3.007, 0.001, 5.75], [2.388, 1.396, 16.141], [3.948, 2.685, 5.741], [3.168, 4.266, 9.078], [1.074, 7.456, 8.186], [0.328, 6.162, 5.42], [9.141, 1.09, 8.748], [9.542, 6.713, 6.298], [0.7, 6.907, 13.977], [3.537, 4.511, 7.514], [8.521, 1.657, 12.739], [2.119, 2.606, 15.197], [1.581, 3.936, 9.297], [3.166, 1.264, 7.905], [1.465, 8.93, 7.546], [1.361, 5.52, 11.754], [4.903, 9.074, 12.23], [2.218, 7.992, 5.221], [7.429, 10.392, 16.272], [8.945, 2.079, 11.282], [8.254, 5.712, 6.185], [10.425, 2.82, 11.36], [6.946, 0.243, 7.122], [0.15, 5.993, 12.78], [9.394, 9.126, 23.168], [2.391, 2.629, 21.599], [7.64, 5.033, 23.594], [7.643, 1.219, 22.079], [9.389, 2.631, 21.596], [4.142, 1.219, 22.082], [4.098, 5.494, 18.068], [7.637, 1.493, 19.965], [2.391, 7.877, 21.582], [0.642, 10.271, 23.6], [9.38, 1.294, 18.037], [7.646, 10.275, 23.6], [9.393, 5.35, 21.78], [5.893, 9.128, 23.172], [5.891, 10.604, 21.79], [0.644, 6.465, 22.062], [4.161, 5.688, 16.141], [5.704, 4.207, 17.862], [4.139, 10.274, 23.605], [0.708, 1.438, 19.876], [9.398, 7.877, 21.58], [2.393, 3.882, 23.18], [5.892, 3.886, 23.176], [7.64, 2.589, 23.552], [2.409, 2.958, 19.517], [9.391, 3.883, 23.178], [9.394, 10.604, 21.784], [6.156, 6.707, 17.852], [4.214, 0.441, 18.129], [7.696, 5.126, 17.674], [4.144, 2.587, 23.556], [4.125, 4.063, 19.78], [6.09, 7.867, 19.453], [0.642, 1.218, 22.078], [9.433, 2.801, 19.436], [0.577, 6.657, 19.928], [0.642, 7.829, 23.538], [9.326, 7.902, 19.33], [0.643, 5.027, 23.596], [0.624, 5.342, 18.293], [2.374, 4.307, 17.962], [2.682, 9.677, 18.542], [5.892, 5.35, 21.774], [7.645, 7.835, 23.534], [5.888, 2.63, 21.595], [2.394, 5.347, 21.782], [2.218, 7.996, 19.469], [7.643, 6.468, 22.06], [2.177, 6.814, 17.924], [4.144, 5.032, 23.596], [7.694, 6.702, 19.982], [2.392, 9.126, 23.17], [9.684, 3.993, 17.744], [7.577, 0.271, 18.229], [0.638, 2.584, 23.553], [4.15, 7.006, 19.757], [9.368, 6.515, 17.887], [5.971, 1.563, 17.992], [5.894, 7.88, 21.582], [1.26, 10.72, 16.246], [0.636, 4.005, 19.829], [8.011, 8.135, 15.221], [9.618, 10.186, 14.745], [7.709, 3.951, 19.401], [4.146, 7.834, 23.534], [7.741, 9.182, 19.454], [5.899, 2.967, 19.48], [2.392, 10.602, 21.786], [7.609, 4.361, 15.94], [4.101, 1.478, 19.892], [4.143, 6.466, 22.061], [0.633, 10.642, 18.19], [9.836, 2.671, 14.769], [3.519, 8.069, 14.154], [8.532, 6.083, 14.717], [5.501, 9.441, 18.293], [2.304, 6.111, 15.135], [0.449, 9.134, 19.509], [5.468, 8.219, 15.715], [5.167, 3.458, 15.226], [1.266, 9.001, 14.637], [5.978, 2.047, 11.987], [9.751, 4.786, 13.3], [2.33, 1.697, 17.846], [9.465, 9.297, 17.388], [8.46, 9.511, 12.517]]}, "run_times": ["melt and quench of 2 cells with the learned potential PET-MAD, 64 runs (158 atoms): 1,926 to 5,491 s each on 4 vCPUs (AMD EPYC, Intel Xeon).", "r²SCAN relaxation, 122 runs (158 atoms): 113 to 1,238 s each on 16 vCPUs (AMD EPYC, Intel Xeon).", "HSE06 single point, 3 runs (158 atoms): 436 to 869 s each on 16 vCPUs (AMD EPYC, Intel Xeon)."]}